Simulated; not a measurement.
{"formula": "MnTe2O5", "space_group": "Pbcn", "property": "band gap and magnetic moments under pressure", "method": {"name": "r²SCAN+U (U = 1.7 eV on Mn), from cells of slightly less and more volume with the shape and atoms relaxed, at 0 K", "program": "dft", "known_error": "In our tests of r²SCAN on nine mostly stiff crystals without moments, the gap's dE/d ln V was on average 1.0 eV from the measured one and its dE/dP 7 meV per GPa, though a soft crystal's error per GPa can be many times that, and those tests say nothing of a magnet's slopes."}, "notes": ["The slopes leave out spin–orbit coupling, which can change them.", "The remaining notes are on the crystal's structure and ground state.", "A real form can lie above another if it is made at high pressure or temperature. DFT can also misrank two forms, as r²SCAN puts rutile above anatase, and hcp Co above bcc.", "In our tests on oxides of divalent Mn or Ni, the gap in r²SCAN with a U was mostly too narrow, by up to 1.8 eV.", "r²SCAN+U can choose the wrong magnetic order, or give one to a crystal that really has none."], "structure": {"cell": {"a": 7.362, "b": 10.95, "c": 6.164}, "sites": [["Mn", "4c", 0, 0.0572, 0.25], ["Te", "8d", 0.1316, 0.3445, 0.0163], ["O", "4c", 0, 0.4347, 0.25], ["O", "8d", 0.1554, 0.0656, 0.5488], ["O", "8d", 0.1935, 0.2101, 0.1876]], "relaxed_in": "r²SCAN+U (U = 1.7 eV on Mn)", "starting_structure": "a measured one from the Crystallography Open Database"}, "values": {"gap_slope_with_pressure_meV_per_GPa": -77.4, "gap_slope_with_log_volume_eV": 4.59, "least_direct_gap_slope_with_log_volume_eV": 4.74, "log_moment_slope_with_log_volume": 0.02, "hydrostatic_bulk_modulus_GPa": 59.3}, "ground_state": {"method": "r²SCAN+U", "program": "dft", "energy_above_hull_meV_per_atom": 13, "band_gap_eV": 2.19, "band_gap_with_spin_orbit_eV": 2.14, "magnetic_order": "antiferromagnetic"}, "notes_on_the_results": {"notes": ["With 2% less and more volume (steps of 0.02 in ln V), and the shape and atoms relaxed, in the same magnetic order, the pressure changes by +1.24 and −1.13 GPa, which is a bulk modulus of 59.3 GPa. Each 1% of volume changes a by 0.28%, b by 0.34% and c by 0.37%.", "The r²SCAN+U gap changes by −91 meV when squeezed and by +93 meV when stretched, so dE/d ln V is 4.59 eV and dE/dP is −77.4 meV per GPa.", "The least direct gap changes by −94 meV when squeezed and by +96 meV when stretched, so its dE/d ln V is 4.74 eV and its dE/dP is −79.9 meV per GPa.", "The integral of the spin density's size, which is 0.62 μB per atom, changes by −0.04% when squeezed and by +0.04% when stretched, so d ln m/d ln V is 0.02.", "The remaining notes are on the crystal's structure and ground state.", "Another structure of this formula, a measured one (COD 9009835) in space group P4_2/nbc, lies 10 meV per atom below the crystal."]}, "run_times": {"this_property": ["r²SCAN+U relaxation in a fixed cell, 6 runs (32 atoms, 90 k-points, spin-polarised): from 44 s (1 step) to 2.4 min (6 steps) on 16 vCPUs (AMD EPYC), summing to 10 min.", "r²SCAN+U single point with band energies, 3 runs (32 atoms, 90 k-points, spin-polarised): from 51 s to 67 s (both of those: bands at 41 k-points) on 16 vCPUs (AMD EPYC), summing to 2.9 min.", "Together these used 3.4 vCPU-hours."]}}